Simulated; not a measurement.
{"formula": "Pb2IBrF2", "space_group": "P4mm", "property": "orbital make-up of the electronic states", "method": {"name": "r²SCAN+rVV10, with Löwdin's projections of the states", "program": "our DFT code", "known_error": "In our tests on 61 crystals, our DFT code and VASP agreed within 0.05 eV on a centre and 1 point on a share nine times in ten, but another choice of orbitals often changes a share by 10 to 60% of itself, and typically moves a centre by 0.1 eV, or by 0.3 for an early metal's d and 0.7 for a metal's p."}, "notes": ["Our DFT code projects the states on free atoms' orbitals, made orthogonal by Löwdin's method, and our own script averages over energy, so counts and shares are approximate.", "A shell's centre is the mean energy of the middle 80% of its filled states, over all its element's atoms, and its marks are the means around their 10% and 90% points. Its count includes its share of the bonds, so a formally empty shell has one too.", "What a shell has below the lowest energy that is counted, as in the 2s bands of N, O and F, is left out, so its count can be short.", "Energies are from the valence-band top, and states are counted down to −12 eV, or −17 for Pb 6s. A shell may have gaps between its marks, so its centre is a mean and needn't be a level. Weight in a distant band can pull a mark far out, and the centre too.", "The shares of the highest filled and the lowest empty state are means over any states that are degenerate with them. Those within 0.3 eV can differ, since a flatter band nearby can outweigh that state.", "The rest of the states lies in shells that aren't named, such as most elements' outer s, or in no orbital, as between the atoms.", "These states are calculated without spin–orbit coupling, which would split Br 4p, I 5p and Pb 6p.", "The remaining notes are on the crystal's structure and ground state.", "Without spin–orbit coupling, the gap in r²SCAN+rVV10 of a halide of Tl or Pb is typically about 10% too narrow.", "With spin–orbit coupling a gap in r²SCAN+rVV10 is usually too narrow, so it needn't be nearer the real one than the gap without."], "caution": "The crystal's structure or ground state is in some doubt; see the notes after the results.", "values": {"filled_shells": {"Pb 6s": {"electrons_per_atom": 1.9, "centre_eV": -6.27, "lower_mark_eV": -7.7, "upper_mark_eV": -1.2}, "Pb 6p": {"electrons_per_atom": 1.0, "centre_eV": -3.48, "lower_mark_eV": -7.2, "upper_mark_eV": -1.0}, "I 5p": {"electrons_per_atom": 5.3, "centre_eV": -1.07, "lower_mark_eV": -3.1, "upper_mark_eV": -0.3}, "Br 4p": {"electrons_per_atom": 5.4, "centre_eV": -1.61, "lower_mark_eV": -3.4, "upper_mark_eV": -0.6}, "F 2p": {"electrons_per_atom": 5.6, "centre_eV": -4.12, "lower_mark_eV": -5.9, "upper_mark_eV": -2.8}}, "shares_within_0.3_eV_of_the_valence_band_top_percent": {"I 5p": 69, "Br 4p": 15, "Pb 6s": 10, "F 2p": 3, "Pb 6p": 3, "the rest": 1}, "shares_within_0.3_eV_of_the_conduction_band_bottom_percent": {"Pb 6p": 83, "I 5p": 3, "Pb 6s": 1, "Br 4p": 1, "F 2p": 1, "the rest": 12}, "shares_of_the_highest_filled_state_percent": {"I 5p": 53, "Br 4p": 37, "Pb 6s": 9, "Pb 6p": 1, "the rest": 1}, "shares_of_the_lowest_empty_state_percent": {"Pb 6p": 85, "I 5p": 2, "Pb 6s": 1, "the rest": 12}}, "structure": {"cell": {"a": 4.193, "c": 8.175}, "sites": [["Pb", "1a", 0, 0, 0], ["Pb", "1b", 0.5, 0.5, 0.3519], ["I", "1a", 0, 0, 0.5451], ["Br", "1b", 0.5, 0.5, 0.8608], ["F", "2c", 0.5, 0, 0.1809]], "relaxed_in": "r²SCAN+rVV10", "starting_structure": "a calculated one, made by putting other elements into a structure from the Materials Project or the Crystallography Open Database and relaxing it with the learned potential PET-OMat"}, "ground_state": {"method": "r²SCAN+rVV10", "program": "our DFT code", "energy_above_hull_meV_per_atom": 5, "magnetic_order": "none"}, "notes_on_the_results": {"notes": ["The remaining notes are on the crystal's structure and ground state.", "The crystal's strongest bonds, judged by their lengths, formed layers before its relaxation, and now form a three-dimensional network."]}, "run_times": {"this_property": ["Our DFT code, r²SCAN+rVV10 single point with density of states (6 atoms, 108 k-points, 1,183-point k-mesh for the density of states): 16 s on 16 vCPUs (Intel Xeon)."]}}